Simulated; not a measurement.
{"formula": "BaVP", "space_group": "P4/nmm", "property": "electric field gradients and quadrupole couplings", "method": {"name": "r²SCAN+rVV10", "program": "dft", "known_error": "In our tests on 74 crystals, none a known magnet or with a U, 83 quadrupole couplings lay typically 10% from the measured ones, but small ones can be far off, and in four salts with nearly degenerate d orbitals Fe's Mössbauer splittings were mostly 1.6 to 3 times too large."}, "notes": ["The gradients are for atoms at rest. Vzz is the tensor's principal value of largest size. A coupling is the size of eQVzz/h, for the isotope's tabulated quadrupole moment Q (Stone, IAEA, INDC(NDS)-0833, 2021).", "The gradients are those of the magnetic state, whose order, uneven filling of the orbitals or slight distortion can give a site a gradient or an asymmetry that the structure's symmetry forbids. Where it makes a site's atoms differ, the largest is given. An NQR line leaves out the hyperfine field of that order, which would split it."], "caution": "Some of these results are doubtful; see the notes after them.", "structure": {"origin_choice": 2, "cell": {"a": 3.879, "c": 10.648}, "sites": [["Ba", "2c", 0.25, 0.25, 0.2958], ["V", "2a", 0.75, 0.25, 0], ["P", "2c", 0.25, 0.25, 0.8608]], "relaxed_in": "r²SCAN+rVV10", "starting_structure": "a calculated one from the Alexandria database"}, "values": {"sites": {"Ba": {"Vzz_1e21_V_per_m2": -13.1, "asymmetry": 0.0, "isotope": "137Ba", "quadrupole_coupling_size_MHz": 74.5, "highest_NQR_line_MHz": 37.3}, "V": {"Vzz_1e21_V_per_m2": 0.46, "asymmetry": 0.0, "Vzz_axis": "along c", "isotope": "51V", "quadrupole_coupling_size_MHz": 0.583, "highest_NQR_line_MHz": 0.125}, "P": {"Vzz_1e21_V_per_m2": 0.01}}}, "ground_state": {"method": "r²SCAN+rVV10", "program": "dft", "energy_above_hull_meV_per_atom": 92, "magnetic_order": "antiferromagnetic"}, "notes_on_the_results": {"notes": ["By Löwdin's projections, V's d orbitals hold 3.96 electrons, and dxy + dx²−y² − (dxz + dyz)/2 − dz² is −0.01, with z along the axis of Vzz. These counts move charge from anions to cations, so they compare only between sites with like neighbours, and to about 0.03 electron. A positive imbalance makes Vzz more positive, but uneven p orbitals, which aren't counted, often outweigh it.", "At Ba and P, a coarser mesh of k-points may change the gradient by up to a quarter, or by 0.04 × 10²¹ V/m² where it is small.", "At P the asymmetry comes out as 0.00. Only Vzz is given as a value, and it shows only that the gradient is near zero, since in a metal so small a one may be mostly the k-mesh's noise.", "The remaining notes are on the crystal's structure and ground state.", "Only some starts reach its moments, and DFT often gives such a metal moments that the real one lacks, so this one's may not be real."]}, "run_times": {"this_property": ["r²SCAN+rVV10 single point with electric field gradients, 2 runs (6 atoms, spin-polarised): 36 s (2,420 k-points) and 41 s (1,152 k-points) on 16 vCPUs.", "r²SCAN+rVV10 single point (6 atoms, 648 k-points, spin-polarised): 18 s on 16 vCPUs (AMD EPYC).", "Together these used 25 vCPU-minutes."]}}